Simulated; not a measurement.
{"formula": "C4H3BF2LiNO4", "space_group": "Pnma", "property": "effective masses", "method": {"name": "r²SCAN+rVV10 without spin–orbit coupling or phonons, as the bare bands' conductivity masses, averaged over each edge's carriers at 300 K", "program": "The DFT code and BoltzTraP2 26.3.1"}, "notes": ["A carrier's mass is the harmonic mean over directions.", "The distance to the next band is the least at one k-point, among the states within 0.1 eV of the edge.", "A density-of-states mass gives the effective density of states at 300 K, and can lie under the conductivity mass where a band isn't parabolic.", "Values are capped at 50 mₑ. A heavier mass is only rough, and the interpolation's noise can make it far too light.", "Coordinates of k are in the reciprocal axes of the conventional cell.", "The remaining notes are on the crystal's structure and ground state.", "The gap in r²SCAN+rVV10 is typically 20 to 30% too narrow, by our tests."], "caution": "Some of these results are doubtful; see the notes after them.", "values": {"electron_mass_mₑ": 19, "electron_masses_by_direction_mₑ": {"along b": 13, "along a": 13, "along c": "over 50"}, "electron_density_of_states_mass_mₑ": 14, "effective_density_of_conduction_states_at_300_K_per_cm3": 1.3e+21, "conduction_bottom_at": "zone-boundary point k = (0.5, 0, 0)", "distance_to_the_next_conduction_band_eV": 0.0, "hole_mass_mₑ": 4.6, "hole_masses_by_direction_mₑ": {"along b": 1.6, "along a": "over 50", "along c": "over 50"}, "hole_density_of_states_mass_mₑ": 15, "effective_density_of_valence_states_at_300_K_per_cm3": 1.4e+21, "valence_top_at": "near k = (0.38, 0.49, 0.06)", "distance_to_the_next_valence_band_eV": 0.0}, "structure": {"cell": {"a": 7.944, "b": 6.077, "c": 14.473}, "sites": [["Li", "4c", 0.0383, 0.25, 0.0291], ["B", "4c", 0.0824, 0.25, 0.6923], ["C", "4c", 0.1027, 0.25, 0.4158], ["C", "4c", 0.4224, 0.25, 0.0755], ["C", "8d", 0.0653, 0.1246, 0.8413], ["O", "8d", 0.0558, 0.0181, 0.9124], ["O", "8d", 0.0759, 0.0541, 0.7573], ["N", "4c", 0.2785, 0.25, 0.0664], ["H", "4c", 0.1378, 0.25, 0.3429], ["H", "8d", 0.1538, 0.1037, 0.4491], ["F", "4c", 0.2298, 0.25, 0.6436], ["F", "4c", 0.4426, 0.25, 0.8635]], "relaxed_in": "r²SCAN+rVV10", "starting_structure": "a measured one from the Crystallography Open Database"}, "ground_state": {"method": "r²SCAN+rVV10", "program": "dft", "energy_above_hull_meV_per_atom": 183, "magnetic_order": "none"}, "notes_on_the_results": {"notes": ["Electrons, whose edge lies at the zone-boundary point k = (0.5, 0, 0): 12.8 mₑ along b, 13.3 along a and 180 along c, with a harmonic mean of 18.9. Their density-of-states mass, with all bands and valleys, is 13.7 mₑ. Two bands meet at the edge, to within 5 meV.", "Holes, whose edge lies at a point near k = (0.38, 0.49, 0.06): 1.57 mₑ along b, 70 along a and 340 along c, with a harmonic mean of 4.59. Their density-of-states mass, with all bands and valleys, is 14.6 mₑ. Two bands meet at the edge, to within 5 meV.", "The remaining notes are on the crystal's structure and ground state.", "Its volume ends 5% smaller than in the measured structure from which it began. The calculation leaves out thermal and zero-point expansion."], "on_the_method": {"known_error": "We have no test on bands as narrow as its electrons' and holes', whose masses depend strongly on the functional, and whose real carriers often hop as small polarons."}}, "run_times": {"this_property": ["r²SCAN+rVV10 single point with band energies, 6 runs (64 atoms, 18 k-points): from 9 s (bands at 2 k-points) to 86 s (bands at 320 k-points) on 16 vCPUs (AMD EPYC), summing to 4.8 min.", "BoltzTraP2, band interpolation and Boltzmann transport (64 atoms, 8 bands, 317 irreducible k-points): 3 s on 4 vCPUs (AMD EPYC).", "Together these used 78 vCPU-minutes."]}}